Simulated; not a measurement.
{"step": "O–H → H on another O, sought towards the channel's middle, in a cell of charge +1", "site": "one of the stack's own O atoms", "place": "1.2 Å into the amorphous HfO₂ from interface 2, amorphous In₃GaZn₂O₈ over amorphous HfO₂", "stack": "amorphous HfO₂ on amorphous In₃GaZn₂O₈", "series": ["a proton's hop in amorphous HfO₂, towards the channel's middle, in a stack of amorphous HfO₂ on amorphous In₃GaZn₂O₈, by its depth at interface 2, amorphous In₃GaZn₂O₈ over amorphous HfO₂"], "model": "The clean cell has 260 atoms and is 11.0 × 11.0 Å in the plane. It repeats 14 Å of amorphous In₃GaZn₂O₈ and 12 Å of amorphous HfO₂, with no vacuum. The periodic stack has 14 Å of amorphous In₃GaZn₂O₈ and 12 Å of amorphous HfO₂, with two abrupt interfaces and no hydrogen. Both glasses were melted and quenched together, with walls to keep their cations from mixing, on the learned potential NEP89, and then annealed on the learned potential PET-MAD, while a restraint kept the layers from polarising along the normal. This one was chosen from 8 that r²SCAN relaxed, by their energies, gaps, built-in fields and odd coordinations. It was quenched as InGaZnO₄, and In then replaced half of the Ga, evenly in depth and on the sites with more neighbours. r²SCAN aged it by keeping whichever of 812 local disturbances lowered it, and relaxed its atoms and its period at a fixed area. The glass rearranged on that replacement, with atoms moving by up to 2.3 Å, so a site may have other neighbours than in the InGaZnO₄ stack. The disorder of so small a cell leaves a built-in field of about 0.4 V/nm in the amorphous In₃GaZn₂O₈, in r²SCAN. It is one model of many possible local structures.", "method": "Plane-wave PAW DFT in our DFT code, with waves that fade out about a cutoff of 510 eV and end at 561, the one k-point (¼, ¼, ¼) and 0.01 eV of Gaussian smearing. A model of springs sketched routes for this step, with its possible partners and the sides from which they meet. A learned potential followed those, and proposed 4 routes. The meta-GGA r²SCAN took a single point at each one's top, and relaxed the ends of the lowest 2, with all atoms free in a fixed lattice. It ran a climbing-image nudged elastic band of five inner images on 1 of them. The screened hybrid HSE06 then relaxed that route's ends and band again. The values in the double range-separated hybrid HISS are single points on HSE06's structures. A charge's periodic images are removed by this study's own solution of Komsa and Pasquarello's model for layered dielectrics. A band edge is the bulk's in the same functional, lined up by the potential in its layer. Every functional's start, top and end were solved with a search for lower electronic states. This is one step at one site of one model, and another mechanism can be lower. The energies have no vibrations, tunnelling or temperature.", "known_errors": "Against 10 measured activation energies of H₂'s reaction with dangling bonds and of the H's loss, with zero-point terms, HSE06 was 0.35 eV off on average (16% of their size). That missed our marks, but beat predicting no change between like cases. The others' mean misses were: HISS 0.36 eV (17%), r²SCAN 0.39 eV (18%). At the Si and Ge of a channel, its barriers counted from H₂ in the gas were on average 0.33 eV too low (21%), and its energies to free an H atom 0.48 eV too high (18%). Some of the measured barriers count from H₂ dissolved in the oxide, which could move that first error by 0.1 eV (6%) either way. Those are all in Si, SiGe, SiC or SiO₂, and no other material's, passivant's or step's energy was checked. In 162 cases drawn at random, a wider search from another seed found a top over 0.1 eV lower in r²SCAN for 11, by up to 1.05 eV (65% of its barrier). In 124 cases, VASP's r²SCAN barrier on the same structures differed by 0.01 eV on average (0.9%).", "conventions": "The reaction energy is the end's less the start's. Each is this route's own local minimum, with the reactants or the products side by side, and their lowest form can lie well under it. Atoms keep their numbers in the clean stack, but for added ones and the site's own H, which follow those, and z runs across the layers. Each near atom is given in one periodic image, so a bond may cross the cell's edge. An IAO charge is an atom's charge in our DFT code's intrinsic atomic orbitals. This thin cell's gap is wider than the bulk's, so it can hold a carrier on atoms that it would leave in a thick layer.", "bonds_in_HSE06": {"broken": ["O67–H261"], "formed": ["O186–H261"]}, "barrier_eV": {"HSE06": 0.3, "HISS": 0.37, "r²SCAN": 0.27}, "reverse_barrier_eV": {"HSE06": 0.07, "HISS": 0.1, "r²SCAN": 0.06}, "reaction_energy_eV": {"HSE06": 0.23, "HISS": 0.27, "r²SCAN": 0.21}, "agreement_of_the_functionals": {"spread_of_the_barrier": "0.10 eV, or 33% of HSE06's barrier", "all_give_the_reaction_energy_one_sign": true}, "paths": {"HSE06": {"distance_along_it_angstrom": [0.0, 0.18, 0.36, 0.54, 0.72, 0.94, 1.12], "uncorrected_energy_eV": [0.0, 0.01, 0.05, 0.18, 0.3, 0.24, 0.22], "lengths_angstrom": {"O67–H261": [0.98, 0.99, 1.01, 1.08, 1.27, 1.52, 1.63], "O186–H261": [1.79, 1.73, 1.59, 1.39, 1.17, 1.03, 1.01]}}, "r²SCAN": {"distance_along_it_angstrom": [0.0, 0.16, 0.36, 0.53, 0.72, 0.91, 1.11], "uncorrected_energy_eV": [0.0, 0.01, 0.05, 0.16, 0.27, 0.23, 0.21], "lengths_angstrom": {"O67–H261": [0.99, 0.99, 1.01, 1.08, 1.28, 1.49, 1.62], "O186–H261": [1.79, 1.73, 1.6, 1.4, 1.18, 1.05, 1.01]}}}, "hydrogen's_vibrations_in_r²SCAN": {"moving_atoms_with_all_others_held": ["H261"], "harmonic_modes_per_cm": {"start": [819, 1108, 3208], "top": ["547i", 1320, 1485], "end": [1093, 1208, 2668]}, "zero_point_energy_to_add_eV": {"barrier": {"H": -0.144, "D": -0.102}, "reverse_barrier": {"H": -0.134, "D": -0.095}, "reaction_energy": {"H": -0.01, "D": -0.007}}}, "rates": {"about": "Estimates as (kT/h) exp(−barrier/kT), with any zero-point term above, and with no entropy or tunnelling. They are for atoms that already lie as at that end, so the supply of a reactant isn't in them. A barrier under 0.15 eV has none, nor has a path with no top between its ends, or an end that is held or that lies over a dip. The isotope ratio is from the harmonic partition functions of the modes above. An error of 0.1 eV is a factor of 18 at 125 °C, and of 6 at 400 °C.", "forward at 125 °C": {"log10_per_second": {"HSE06": 10.9, "HISS": 10.1}, "spread_in_decades": 0.8, "rate_over_that_with_D_for_every_moving_H": 3.7}, "forward at 400 °C": {"log10_per_second": {"HSE06": 12.0, "HISS": 11.5}, "spread_in_decades": 0.5, "rate_over_that_with_D_for_every_moving_H": 2.3}}, "electrons_in_HSE06": {"gap of amorphous In₃GaZn₂O₈, eV": 2.26, "start": {"iao_charges": {"H261": 0.35, "O67": -0.79, "O186": -0.92}}, "top": {"iao_charges": {"H261": 0.34, "O67": -0.84, "O186": -0.9}}, "end": {"iao_charges": {"H261": 0.35, "O67": -0.85, "O186": -0.86}}}, "ends_in_HSE06": {"start": [{"atom": "H261", "bonds_angstrom": {"O67": 0.981}}, {"atom": "O67", "bonds_angstrom": {"H261": 0.981, "Hf152": 2.139, "Hf141": 2.206}, "bond_angles_degrees": [92.7, 106.6, 142.2]}, {"atom": "O186", "bonds_angstrom": {"Zn44": 2.019, "Hf169": 2.066, "Hf155": 2.115}, "bond_angles_degrees": [105.9, 122.4, 130.9]}], "end": [{"atom": "H261", "bonds_angstrom": {"O186": 1.006}}, {"atom": "O67", "bonds_angstrom": {"Hf152": 2.034, "Hf141": 2.098}, "bond_angles_degrees": [140.8]}, {"atom": "O186", "bonds_angstrom": {"H261": 1.006, "Zn44": 2.07, "Hf169": 2.198, "Hf155": 2.275}, "bond_angles_degrees": [87.8, 95.9, 104.3, 105.7, 125.4, 125.6]}]}, "near_atoms_in_HSE06_angstrom": {"start": {"H261": [0.34, -0.25, -0.02], "O186": [-1.02, 0.82, 0.45], "O67": [1.03, -0.74, -0.5], "Zn44": [-0.29, 0.13, 2.21], "O189": [-0.01, 1.39, -1.85], "Hf141": [-0.11, -0.69, -2.39], "O94": [-1.45, -1.59, -1.05], "Hf155": [0.07, 2.58, 0.02], "Zn53": [-0.51, -2.72, 0.29], "Hf169": [-2.71, 0.02, -0.43], "O192": [2.08, 1.84, 0.19], "O231": [1.68, 0.04, 2.21], "Hf152": [2.9, -0.18, 0.35], "O110": [-0.17, -2.01, 2.05], "O230": [0.17, 2.33, 2.11], "O184": [1.53, -1.93, -2.85], "O204": [0.85, -3.79, -0.56], "O62": [-3.68, 0.94, 1.35], "O224": [3.6, -1.4, -1.16], "In35": [-2.39, 2.2, 2.65], "Hf145": [2.54, -3.2, -1.56]}, "top, those over 0.1 Å from the start": {"H261": [0.0, 0.0, 0.0], "O186": [-0.89, 0.65, 0.39], "Hf152": [2.79, -0.2, 0.33]}, "end, those over 0.1 Å from the start": {"H261": [-0.2, 0.1, 0.07], "O186": [-0.94, 0.67, 0.45], "Zn44": [-0.26, 0.14, 2.33], "Hf141": [-0.04, -0.7, -2.32], "Zn53": [-0.45, -2.61, 0.28], "Hf169": [-2.79, -0.04, -0.5], "Hf152": [2.78, -0.21, 0.32]}}, "run_times": ["r²SCAN relaxation in our DFT code (260 atoms): 135 s on 16 vCPUs (AMD EPYC).", "r²SCAN single point with a search for lower states in our DFT code, 4 runs (260 to 261 atoms): 209 to 275 s each on 32 vCPUs (AMD EPYC, Intel Xeon).", "sketches of the reaction's routes from a model of springs: 5 s on 2 vCPUs (AMD EPYC).", "searches for saddles and their ends with a learned potential, and not DFT (261 atoms): 22 s on one shared H100.", "r²SCAN single point in our DFT code, 4 runs (261 atoms): 106 to 126 s each on 16 vCPUs (AMD EPYC, Intel Xeon).", "r²SCAN relaxation of a reaction's end in our DFT code, 4 runs (261 atoms): 245 to 336 s each on 16 vCPUs (AMD EPYC).", "r²SCAN elastic band in our DFT code (261 atoms): 928 s on 32 vCPUs (AMD EPYC).", "HSE06 relaxation in our DFT code (260 atoms): 35 s on one H200.", "HSE06 single point with a search for lower states in our DFT code (260 atoms): 1,199 s on 32 vCPUs (AMD EPYC).", "HSE06 relaxation of a reaction's end in our DFT code, 2 runs (261 atoms): 16 to 23 s each on one H200.", "HSE06 elastic band in our DFT code (261 atoms): 99 s on one H200.", "HSE06 single point with a search for lower states in our DFT code, 2 runs (261 atoms): 63 to 66 s each on one H200.", "HSE06 single point with a search for lower states in our DFT code (261 atoms): 64 s on one H100.", "HISS single point with a search for lower states in our DFT code, 2 runs (261 atoms): 90 to 103 s each on one H100.", "HISS single point with a search for lower states in our DFT code (260 atoms): 1,479 s on 32 vCPUs (AMD EPYC).", "HISS single point with a search for lower states in our DFT code (261 atoms): 124 s on one H200.", "r²SCAN displacements of hydrogen in our DFT code, 3 runs (261 atoms): 403 to 550 s each on 16 vCPUs (AMD EPYC)."]}